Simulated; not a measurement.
{"reaction": "[Fe(H₂O)₆]³⁺ + C₂H₂N₃⁻ ⇌ [Fe(C₂H₃N₃)(OH)(H₂O)₄]²⁺ + H₂O", "what": "Binding of C₂H₂N₃⁻, to give Fe(III) with 1 × 1,2,4-triazole, at a net charge of +2", "ligand": {"name": "1,2,4-triazole", "as_a_neutral_molecule": "C₂H₃N₃", "SMILES_without_its_movable_protons,_and_with_its_donors_numbered": "c1[n:3]c[n-:1][n:2]1"}, "about": "An equilibrium in water at 25 °C and infinite dilution, of the sort that decides what wet etches, cleans and polishes dissolve and keep in solution. A complex here has one central atom, and is given in its lowest form found, with whatever number of bound waters that has. Ions and ligands are crossed to fill series, so many of these species would really precipitate, polymerise or react further, or form too slowly to be seen, and none of that is considered.", "series": ["Binding of C₂H₂N₃⁻, to give M(III) with 1 × 1,2,4-triazole, at a net charge of +2", "Binding of L, with a charge of −1, to give Fe(III) with 1 × L, at a net charge of +2", "Binding of C₂H₂N₃⁻, to give Fe(III) with n × 1,2,4-triazole, at a net charge of +3 − n"], "method": {"solvent": "There are two models of the water, both inside a continuum. The fuller one gives each solute 12 explicit outer waters, beyond any that are bound to its centre. The other has no outer waters. The continuum has no hydrogen bonds, and hydrates small or highly charged ions too weakly, so without outer waters a reaction that neutralises charge is often too favourable by many powers of ten.", "structures": "The learned potential OrbMol-v2, with a cheap continuum and corrections from DFT, searched the number of bound waters, the donors, the protons' places, the shape and the conformation. The lowest forms were then relaxed in B3LYP-D4 by PySCF, in C-PCM water with SMD's radii, with def2-SVP on H to F, def2-TZVP on heavier atoms (less the main groups' f functions), and diffuse functions on N, chalcogens and halogens. They were ranked by their free energy in ωB97M-V, the main method, less 8 kJ/mol for each bound water, which is our estimate of its gain from outer waters. The lowest was given outer waters, as were any close second and any likely form with one or two more bound waters, which may last only among outer ones. The lowest of those was then taken, by that method and the potential's vibrations, or by DFT's own where those were in doubt. It's used in every method. The model with no outer waters uses the form from which that cluster was begun, which needn't be its own lowest. Except under its clusters, a species is described below as it is with no outer waters.", "outer_waters": "The learned potential searched about 250 arrangements of the outer waters on that form, and B3LYP-D4 relaxed the whole of the likeliest cluster in which the solute keeps its protons and ligands. Its vibrations are from one-sided differences of DFT's forces, less the potential's estimate of their anharmonic error. A solute X has the chemical potential of X(H₂O)₁₂, less that of (H₂O)₁₂ at a twelfth of the liquid's concentration. One minimum so stands for the liquid's many arrangements. Bound waters may come off as it relaxes, which leaves more than 12 outer ones, and those further ones are subtracted at water's own chemical potential. The solute's conformation isn't searched again among the waters, so it may keep an inner hydrogen bond that they would really open. A free ligand, or an ion with only water's ligands, usually has the mean of two or three independent searches. Any CCSD(T) value with outer waters is ωB97M-V's, plus what CCSD(T) changes in the reaction without them, in which each proton is for this counted as H₃O⁺ less H₂O. There is none if a species has another form among the waters.", "free_energies": "All methods share the terms for nuclear motion: a rigid rotor with B3LYP-D4's unscaled harmonic vibrations, from differences of its forces, with Grimme's free-rotor entropy for modes under about 100 cm⁻¹. Small imaginary wavenumbers, which waters' nearly free turns often give, count as real. The terms include the spin's multiplicity and the symmetry number, which for a complex and its clusters is that of its donors on the nearest ideal polyhedron, halved if it's chiral and its ligand isn't. A linear complex has the whole molecule's, if that is larger. Other forms, conformers and orbital degeneracy aren't counted. Solutes are at 1 mol/L, and water is the pure liquid.", "stand_ins": "So it searched again, with a closed-shell element standing in for the centre, for the forms of [Fe(C₂H₃N₃)(OH)(H₂O)₄]²⁺. DFT relaxed both results with the real element, and the second was taken if it was clearly lower or a new form.", "energies": "Final energies are single points by PySCF, in the def2-TZVPD basis with density fitting, in SMD's continuum of water at 25 °C, with SMD18's radii for Br and I and at least 2 Å for each metal. Elements past Kr have def2's scalar-relativistic core potentials, and there is no other relativity, no spin–orbit coupling and no counterpoise correction. The second continuum is C-PCM, with 1.2 times the van der Waals radii (1.32 Å for H, and at least 2.4 Å for metals) and no surface tensions. The values in a vacuum are on the same structures. There most ions with two or more negative charges don't bind their last electrons, which only the basis holds in. Open shells are unrestricted. Several fillings of the centre's open shell were tried where its levels lie close.", "water": "With outer waters, a water molecule's chemical potential is the step from (H₂O)₁₂ to (H₂O)₁₃, by the means of about 16 searches of each. Without them, it's that of one molecule in the continuum, at 55.34 mol/L.", "properties": "Charges, spins and Wiberg's bond orders are of ωB97M-V's orbitals in SMD, in intrinsic atomic orbitals that are built on the free atoms' Hartree–Fock orbitals. The frontier levels are that calculation's too, where the lowest empty one is often a diffuse state, and the dipole is about the centre of mass.", "tests": "Of 464 species that were searched again with twice the starts, 13 came out over 14 kJ/mol lower with outer waters, which is 2.5 powers of ten in a constant, and 13 as much higher. The largest fall was 25 kJ/mol. Of 925 searches of outer waters on ions that had several, 1 ended over 25 kJ/mol above their middle one, or the lower of two. Such a stray is left out, but wouldn't be noticed in a complex with a ligand, which nearly always has only one. In 189 reactions with no outer waters, ωB97M-V/def2-QZVPPD was 2.9 kJ/mol from the main method on average (4.2% of their free energies' mean size). In 189 reactions with no outer waters, ωB97M-V by Psi4 was 0.9 kJ/mol from the main method on average (1.3% of their free energies' mean size).", "runs": "The runs below include those on rival forms, whose warnings needn't apply to the forms that are used."}, "results": [{"model": "with 12 outer waters", "equation": "[Fe(H₂O)₆]³⁺ + C₂H₂N₃⁻ ⇌ [Fe(C₂H₃N₃)(OH)(H₂O)₄]²⁺ + H₂O", "known_error": "Against 553 binding constants that were measured, or follow from measured constants, ωB97M-V's values with 12 outer waters were 2.5 powers of ten off on average (50% of their mean size), with a mean error of +1.8. The other methods' average misses were: PBE0-D3(BJ) 3.3, r²SCAN-D4 2.9, CCSD(T) 2.5 (on 131). Between like-charged cases that differ only in the ion or the ligand, the 2741 changes were off by 67% of their measured mean size, and 92% of the 1754 of a power of ten or more had the right sign. Within one oxidation state, the 2708 changes were off by 67% of their measured mean size, and 92% of the 1736 of a power of ten or more had the right sign. The check of ωB97M-V, whose marks were 2 powers of ten, 50% and 85%, was missed. For the 270 with a ligand that we class, like this one, as binding by one donor, the mean error was +0.3, with a standard deviation of 1.9. For the 51 with this case's charges, the mean error was +0.3, with a standard deviation of 2.1. For the 19 with this ion, the mean error was +2.4, with a standard deviation of 4.2. Too few have this ligand to give an error for those.", "scatter": "Independent searches of one solute's outer waters scatter by about 6 kJ/mol, which here is a standard deviation of about 1.3 in the value.", "log₁₀ K of binding": {"ωB97M-V": 8.3, "PBE0-D3(BJ)": 8.1, "r²SCAN-D4": 8.2}, "agreement": "The 3 methods agree in sign, and span 0.2, or 2% of ωB97M-V's value. They share the structures and the model of the water, whose errors aren't in that spread."}, {"model": "with no outer waters", "equation": "[Fe(H₂O)₆]³⁺ + C₂H₂N₃⁻ ⇌ [Fe(C₂H₃N₃)(OH)(H₂O)₄]²⁺ + H₂O", "known_error": "Against 553 binding constants that were measured, or follow from measured constants, ωB97M-V's values with no outer waters were 9.3 powers of ten off on average (185% of their mean size), with a mean error of +9.3. The other methods' average misses were: PBE0-D3(BJ) 10.0, r²SCAN-D4 10.1, LC-ωPBE-D3(BJ) 10.4, CCSD(T) 9.1 (on 188). Between like-charged cases that differ only in the ion or the ligand, the 2741 changes were off by 121% of their measured mean size, and 93% of the 1754 of a power of ten or more had the right sign. Within one oxidation state, the 2708 changes were off by 120% of their measured mean size, and 93% of the 1736 of a power of ten or more had the right sign. The check of ωB97M-V, whose marks were 2 powers of ten, 50% and 85%, was missed. For the 270 with a ligand that we class, like this one, as binding by one donor, the mean error was +6.9, with a standard deviation of 5.1. For the 51 with this case's charges, the mean error was +10.5, with a standard deviation of 5.4. For the 19 with this ion, the mean error was +18.2, with a standard deviation of 9.7. Too few have this ligand to give an error for those.", "log₁₀ K of binding": {"ωB97M-V": 23.1, "PBE0-D3(BJ)": 24.4, "r²SCAN-D4": 24.6, "LC-ωPBE-D3(BJ)": 25.9}, "agreement": "The 4 methods agree in sign, and span 2.8, or 12% of ωB97M-V's value. They share the structures and the model of the water, whose errors aren't in that spread.", "in_another_continuum": {"ωB97M-V in C-PCM": 32.3}}], "free_energy's_parts_kJ_per_mol": {"ωB97M-V energy in a vacuum": -1427.8, "ωB97M-V SMD solvation": 1285.0, "B3LYP-D4 nuclear motion, with spin and symmetry": 11.0, "total with no outer waters": -131.8, "ωB97M-V change to the model with outer waters": 84.1, "total with 12 outer waters": -47.6}, "species": [{"species": "[Fe(H₂O)₆]³⁺", "spin": "sextet", "spins_tried": ["sextet"], "ωB97M-V_⟨S²⟩": 8.754, "coordination_number": 6, "shape": "octahedral", "bonds_to_the_centre": [{"donor": "H₂O", "B3LYP-D4_lengths_Å": [2.031, 2.032, 2.033, 2.034, 2.035, 2.036], "ωB97M-V_bond_orders": [0.27, 0.26, 0.27, 0.27, 0.27, 0.27]}], "ωB97M-V_charges_e": {"Fe": 2.03, "H₂O, on average": 0.16}, "ωB97M-V_spin_on_the_centre": 4.42, "most_positive_proton": {"on": "O", "ωB97M-V_charge_e": 0.46, "B3LYP-D4_bond_length_Å": 0.974}, "ωB97M-V_levels_eV": {"highest filled": -12.939, "lowest empty": -2.692}, "ωB97M-V_dipole_D": 3.85, "ωB97M-V_SMD_solvation_energy_kJ_per_mol": -1959.8, "B3LYP-D4_zero_point_energy_kJ_per_mol": 389.2, "symmetry_number": 24, "searched": {"relaxations by the learned potential": 264, "constitutions ranked by DFT": 7, "forms that DFT began to relax": 4}, "its_clusters_with_outer_waters": [{"hydrogen_bonds_given_to_the_outer_waters": 12, "hydrogen_bonds_taken_from_them": 2, "ωB97M-V_charge_on_them_e": 1.03, "B3LYP-D4_bonds_to_the_centre_Å": {"H₂O": [2.023, 2.024, 2.038, 2.044, 2.055, 2.057]}, "ωB97M-V_chemical_potential_less_that_with_no_outer_waters_kJ_per_mol": -102.1}, {"hydrogen_bonds_given_to_the_outer_waters": 12, "hydrogen_bonds_taken_from_them": 1, "ωB97M-V_charge_on_them_e": 1.04, "B3LYP-D4_bonds_to_the_centre_Å": {"H₂O": [2.01, 2.022, 2.025, 2.03, 2.066, 2.083]}, "ωB97M-V_chemical_potential_less_that_with_no_outer_waters_kJ_per_mol": -101.3}, {"hydrogen_bonds_given_to_the_outer_waters": 12, "hydrogen_bonds_taken_from_them": 1, "ωB97M-V_charge_on_them_e": 1.06, "B3LYP-D4_bonds_to_the_centre_Å": {"H₂O": [2.021, 2.022, 2.025, 2.046, 2.066, 2.074]}, "ωB97M-V_chemical_potential_less_that_with_no_outer_waters_kJ_per_mol": -102.6}]}, {"species": "C₂H₂N₃⁻", "spin": "singlet", "ωB97M-V_most_negative_donor's_charge_e": -0.59, "ωB97M-V_levels_eV": {"highest filled": -8.718, "lowest empty": 1.542}, "ωB97M-V_dipole_D": 2.23, "ωB97M-V_SMD_solvation_energy_kJ_per_mol": -270.0, "B3LYP-D4_zero_point_energy_kJ_per_mol": 122.0, "symmetry_number": 2, "searched": {"relaxations by the learned potential": 132, "constitutions ranked by DFT": 1, "forms that DFT began to relax": 1}, "its_clusters_with_outer_waters": [{"hydrogen_bonds_given_to_the_outer_waters": 0, "hydrogen_bonds_taken_from_them": 5, "ωB97M-V_charge_on_them_e": -0.41, "ωB97M-V_chemical_potential_less_that_with_no_outer_waters_kJ_per_mol": -3.3}, {"hydrogen_bonds_given_to_the_outer_waters": 0, "hydrogen_bonds_taken_from_them": 5, "ωB97M-V_charge_on_them_e": -0.39, "ωB97M-V_chemical_potential_less_that_with_no_outer_waters_kJ_per_mol": -5.6}, {"hydrogen_bonds_given_to_the_outer_waters": 0, "hydrogen_bonds_taken_from_them": 5, "ωB97M-V_charge_on_them_e": -0.4, "ωB97M-V_chemical_potential_less_that_with_no_outer_waters_kJ_per_mol": -9.1}]}, {"species": "[Fe(C₂H₃N₃)(OH)(H₂O)₄]²⁺", "spin": "sextet", "spins_tried": ["sextet"], "ωB97M-V_⟨S²⟩": 8.757, "coordination_number": 6, "shape": "octahedral", "opposite_each_other": ["H₂O and H₂O", "H₂O and OH", "H₂O and ring N (like atom 3) of C₂H₃N₃"], "bonds_to_the_centre": [{"donor": "ring N (like atom 3) of C₂H₃N₃", "B3LYP-D4_lengths_Å": [2.098], "ωB97M-V_bond_orders": [0.27]}, {"donor": "OH", "B3LYP-D4_lengths_Å": [1.832], "ωB97M-V_bond_orders": [0.71]}, {"donor": "H₂O", "B3LYP-D4_lengths_Å": [2.089, 2.092, 2.139, 2.169], "ωB97M-V_bond_orders": [0.22, 0.22, 0.19, 0.16]}], "ωB97M-V_charges_e": {"Fe": 1.9, "C₂H₃N₃": 0.17, "OH": -0.55, "H₂O, on average": 0.12}, "ωB97M-V_spin_on_the_centre": 4.3, "the_ligands'_movable_protons_are_on": {"ring N (like atom 1)": 1}, "most_positive_proton": {"on": "O", "ωB97M-V_charge_e": 0.449, "B3LYP-D4_bond_length_Å": 0.972}, "ωB97M-V_levels_eV": {"highest filled": -10.773, "lowest empty": -1.475}, "ωB97M-V_dipole_D": 15.3, "ωB97M-V_SMD_solvation_energy_kJ_per_mol": -914.0, "B3LYP-D4_zero_point_energy_kJ_per_mol": 453.9, "symmetry_number": 1, "searched": {"relaxations by the learned potential": 704, "constitutions ranked by DFT": 87, "forms that DFT began to relax": 19}, "other_forms": [{"form": "[Fe(C₂H₃N₃)(OH)(H₂O)₄]²⁺", "spin": "sextet", "shape": "octahedral", "donors": {"ring N (like atom 1) of C₂H₃N₃": 1, "H₂O": 4, "OH": 1}, "the_ligands'_movable_protons_are_on": {"ring N (like atom 3)": 1}, "free_energy_above_it_with_no_outer_waters_kJ_per_mol": {"ωB97M-V": 0.5, "PBE0-D3(BJ)": -0.5, "r²SCAN-D4": -1.4, "LC-ωPBE-D3(BJ)": 0.8}}], "B3LYP-D4_harmonic_wavenumbers_cm⁻¹": "22i 58 66 105 118 124 132 136 150 154 165 172 181 186 203 207 221 228 273 304 326 340 367 387 394 434 549 576 610 614 615 641 650 677 717 907 913 984 1018 1077 1166 1187 1290 1325 1429 1524 1562 1569 1570 1572 1578 3286 3294 3577 3729 3731 3733 3740 3779 3805 3811 3812 3817", "B3LYP-D4_atoms_Å": "Fe 0.000 0.000 0.000; C -1.810 -0.388 -2.520; N -1.512 0.357 -1.411; C -2.440 1.318 -1.389; N -3.240 1.141 -2.437; N -2.861 0.068 -3.167; H -1.240 -1.260 -2.830; H -2.543 2.112 -0.653; O -0.871 -1.321 0.923; O -0.683 1.565 1.209; O 1.000 -1.283 -1.310; O 1.751 -0.070 1.226; O 1.113 1.540 -1.046; H -4.047 1.706 -2.709; H -0.458 -1.744 1.693; H -0.153 2.379 1.257; H -0.945 1.345 2.119; H 1.796 -0.951 -1.760; H 1.205 -2.180 -0.995; H 1.885 0.699 1.807; H 2.592 -0.197 0.754; H 1.807 2.001 -0.545; H 0.603 2.233 -1.498", "forms_compared_with_outer_waters": {"about": "Each is from its own search, and as DFT left it. Their free energies are by ωB97M-V and the learned potential's vibrations, and are unsure by about 10 kJ/mol. ", "forms": [{"form": "[Fe(C₂H₃N₃)(OH)(H₂O)₄]²⁺", "spin": "sextet", "shape": "octahedral", "donors": {"ring N (like atom 3) of C₂H₃N₃": 1, "OH": 1, "H₂O": 4}, "the_ligands'_movable_protons_are_on": {"ring N (like atom 1)": 1}, "free_energy_kJ_per_mol": 0}, {"form": "[Fe(C₂H₃N₃)(OH)(H₂O)₄]²⁺", "spin": "sextet", "shape": "octahedral", "donors": {"ring N (like atom 1) of C₂H₃N₃": 1, "H₂O": 4, "OH": 1}, "the_ligands'_movable_protons_are_on": {"ring N (like atom 3)": 1}, "free_energy_kJ_per_mol": 12}]}, "its_clusters_with_outer_waters": [{"hydrogen_bonds_given_to_the_outer_waters": 10, "hydrogen_bonds_taken_from_them": 3, "ωB97M-V_charge_on_them_e": 0.61, "B3LYP-D4_bonds_to_the_centre_Å": {"ring N (like atom 3) of C₂H₃N₃": [2.112], "OH": [1.85], "H₂O": [2.055, 2.055, 2.149, 2.231]}, "ωB97M-V_chemical_potential_less_that_with_no_outer_waters_kJ_per_mol": -32.9}], "the_first_cluster's_B3LYP-D4_atoms_Å": "Fe 0.000 0.000 0.000; C -1.010 -0.160 -2.962; N -1.150 0.398 -1.726; C -2.060 1.365 -1.897; N -2.437 1.373 -3.171; N -1.780 0.415 -3.866; H -0.329 -0.978 -3.181; H -2.436 2.041 -1.134; O -0.756 -1.609 0.512; O -1.314 1.122 1.113; O 1.428 -0.880 -1.187; O 1.467 0.055 1.570; O 0.964 1.948 -0.501; H -3.091 2.033 -3.660; H -0.251 -2.167 1.132; H -1.044 2.035 1.364; H -1.709 0.666 1.918; H 2.123 -0.353 -1.661; H 1.838 -1.736 -0.869; H 1.285 0.721 2.292; H 2.336 0.330 1.191; H 1.909 1.908 -0.227; H 0.993 2.182 -1.464; O -0.079 3.507 1.507; H 0.358 3.243 0.666; H -0.385 4.420 1.399; O -3.945 3.112 -4.656; H -4.505 3.742 -4.179; H -3.239 3.656 -5.079; O 1.376 -2.634 2.212; H 1.652 -2.952 3.085; H 1.527 -1.662 2.207; O 1.043 1.940 3.428; H 1.868 2.285 3.804; H 0.684 2.660 2.855; O -2.352 -0.101 3.202; H -1.815 0.200 3.980; H -2.157 -1.046 3.107; O -0.834 0.954 5.191; H -0.399 0.317 5.779; H -0.110 1.324 4.631; O 3.252 0.655 -2.443; H 2.678 1.367 -2.821; H 3.776 0.298 -3.175; O 1.433 2.586 -3.104; H 0.886 2.472 -3.929; H 1.804 3.479 -3.160; O -0.009 2.239 -5.374; H -0.600 3.005 -5.548; H -0.616 1.510 -5.141; O 2.405 -3.173 -0.259; H 3.374 -3.208 -0.247; H 2.135 -3.098 0.689; O -1.764 4.388 -5.819; H -1.496 5.210 -5.378; H -1.869 4.629 -6.754; O 3.533 1.249 0.218; H 4.264 1.804 0.528; H 3.720 1.025 -0.721"}], "run_times": ["a search by a learned potential (OrbMol-v2, with a cheap continuum), with single points by B3LYP-D4 in C-PCM water in PySCF, 4 runs (3 to 26 atoms): 18 to 759 s each on 8 vCPUs (AMD EPYC, Intel Xeon).", "relaxation of the likeliest forms by B3LYP-D4 in C-PCM water, in PySCF, 4 runs (22 to 23 atoms): 188 to 1,324 s each on 8 vCPUs (AMD EPYC).", "a search by a learned potential (OrbMol-v2, with a cheap continuum), with single points and forces by B3LYP-D4 in C-PCM water in PySCF, 3 runs (22 to 26 atoms): 166 to 2,072 s each on 8 vCPUs (AMD EPYC).", "relaxation of the likeliest forms by B3LYP-D4 in C-PCM water, in PySCF, 2 runs (3 to 7 atoms): 17 to 32 s each on 4 vCPUs (AMD EPYC).", "vibrations by B3LYP-D4 in C-PCM water, in PySCF, 2 runs (3 to 7 atoms): 5 to 80 s each on 4 vCPUs (AMD EPYC).", "def2-TZVPD single points in PySCF, in four functionals in SMD water, and in ωB97M-V also in C-PCM and a vacuum, 10 runs (3 to 23 atoms): 11 to 1,329 s each on 4 vCPUs (AMD EPYC, Intel Xeon).", "vibrations by B3LYP-D4 in C-PCM water, in PySCF, 3 runs (19 to 23 atoms): 302 to 792 s each on 16 vCPUs (AMD EPYC).", "a search of outer waters by a learned potential (OrbMol-v2, with a cheap continuum), 8 runs (43 to 59 atoms): 676 to 1,601 s each on 32 vCPUs (AMD EPYC).", "relaxation with outer waters by B3LYP-D4 in C-PCM water, in PySCF, 6 runs (43 to 55 atoms): 467 to 1,444 s each on 16 vCPUs (AMD EPYC, Intel Xeon).", "vibrations with outer waters by B3LYP-D4 in C-PCM water, in PySCF, 16 runs (43 to 59 atoms): 1,155 to 2,462 s each on 32 vCPUs (AMD EPYC, Intel Xeon).", "def2-TZVPD single points in PySCF, in three functionals in SMD water, 6 runs (43 to 55 atoms): 516 to 1,897 s each on 16 vCPUs (AMD EPYC).", "a search by a learned potential (OrbMol-v2, with a cheap continuum and a closed-shell stand-in for the centre), with single points and forces by B3LYP-D4 in C-PCM water in PySCF (23 atoms): 983 s on 8 vCPUs (Intel Xeon).", "relaxation with outer waters by B3LYP-D4 in C-PCM water, in PySCF, 2 runs (59 atoms): 724 to 1,668 s each on 32 vCPUs (AMD EPYC).", "def2-TZVPD single points in PySCF, in three functionals in SMD water, 2 runs (59 atoms): 1,191 to 1,289 s each on 32 vCPUs (AMD EPYC, Intel Xeon)."]}